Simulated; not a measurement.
{"formula": "Bi2WO6", "space_group": "Aea2", "property": "relaxed structure and ground state", "method": {"name": "PBE0", "program": "dft", "in_general": "The crystal is relaxed with density functional theory in a plane-wave PAW code, using PBE0, a hybrid functional with a quarter of exact exchange, with spin. DFT starts from a learned potential's guess (PET-MAD or PET-OMat) where that lies near the starting structure, and from the starting structure too where the guess goes far. A few collinear magnetic orders are tried wherever a moment survives, and the relaxation keeps the starting symmetry unless such an order lowers it. All this is at 0 K, for perfectly ordered crystals, without zero-point energy, spin–orbit coupling, a Hubbard U or long-range dispersion forces. Here r²SCAN relaxes each crystal first and searches its magnetic orders. PBE0 then relaxes it again on a coarser k-mesh, and its energy is corrected to the usual mesh by the change that r²SCAN shows between the two. In HSE06, where we tested it, that leaves an error of about 2 meV per atom in an insulator, and up to 20 in a metal. Where both functionals give a crystal no moments and a gap of over 0.15 eV, and r²SCAN shows that the coarser mesh displaces its structure, that is corrected in the same way.", "caveats": ["Here k is in the reciprocal axes of the conventional cell. PBE0 is meant for wide gaps. In our tests, those that it put under 5 eV were 0.5 eV too wide on average, though ZnO's and AgCl's were a little too narrow.", "Spin–orbit coupling, which is left out, may narrow this gap. In our tests on 266 insulators with bismuth, pooled over methods from PBE and r²SCAN to hybrids and G₀W₀, it took 0.45 eV off the gap in the median, and up to 1.7."]}, "values": {"volume_Å3_per_atom": 14.1, "density_g_per_cm3": 9.13, "formation_energy_eV_per_atom": -1.661, "band_gap_eV": 4.29, "least_direct_gap_eV": 4.29, "magnetic_order": "none"}, "structure": {"cell": {"a": 5.491, "b": 16.672, "c": 5.543}, "sites": [["Bi", "8b", 0.0275, 0.1739, 0], ["W", "4a", 0, 0, 0.451], ["O", "8b", 0.0818, 0.1052, 0.3745], ["O", "8b", 0.2287, 0.2479, 0.706], ["O", "8b", 0.2414, 0.4786, 0.1556]], "relaxed_in": "PBE0", "starting_structure": "a measured one from the Crystallography Open Database", "before_relaxation": {"space_group": "Pca2_1", "cell": {"a": 5.434, "b": 16.432, "c": 5.456}, "sites": [["Bi", "4a", 0.0141, 0.0747, 0], ["Bi", "4a", 0.0261, 0.5803, 0.488], ["W", "4a", 0.0016, 0.7512, 0.015], ["O", "4a", 0.045, 0.1388, 0.595], ["O", "4a", 0.071, 0.6435, 0.078], ["O", "4a", 0.205, 0.7651, 0.771], ["O", "4a", 0.212, 0.265, 0.848], ["O", "4a", 0.238, 0.999, 0.282], ["O", "4a", 0.241, 0.5032, 0.773]]}}, "measured": ["The calculation began from the structure of COD 2108252 (Okudera et al., Acta Crystallographica B, 2018, doi:10.1107/S2052520618006133)."], "notes_on_the_results": {"notes": ["Relaxed Bi₂WO₆: space group Aea2, 18 atoms in the primitive cell, 14.10 Å³ per atom, 9.13 g/cm³", "The crystal began in space group Pca2_1 with 36 atoms in the primitive cell, and ended within 0.03 Å of this higher symmetry.", "Neighbours: Bi has 6 O at 2.15 to 2.65 Å [1 more O at 3.11 Å]. W has 6 O (2 at 1.78, 2 at 1.86 and 2 at 2.20 Å) [WO₆ octahedron, uneven bonds, angles 80 to 101°]. O1 has 1 W at 1.86 Å and 2 Bi at 2.39 and 2.53 Å. O2 has 4 Bi (3 at 2.15 to 2.32 and 1 at 2.65 Å). O3 has 2 W at 1.78 and 2.20 Å (157° apart). The shortest Bi–Bi distance is 3.69 Å, Bi–W 3.83 Å and W–W 3.90 Å.", "DFT ends in this structure both from the starting structure and from a learned potential's guess. Those two relaxations were in r²SCAN, from whose result PBE0 went on.", "Formation energy: −1.661 eV per atom, from rhombohedral Bi (space group R-3m), bcc W (space group Im-3m) and O₂ molecules.", "Magnetism: no moments.", "r²SCAN had relaxed the crystal to 13.87 Å³ per atom.", "Band gap (PBE0): 4.29 eV, direct, at the zone-boundary point k = (0, 1, 0). Spin–orbit coupling, which is left out, may narrow this gap. In our tests on 266 insulators with bismuth, pooled over methods from PBE and r²SCAN to hybrids and G₀W₀, it took 0.45 eV off the gap in the median, and up to 1.7. On this structure r²SCAN's gap is 2.73 eV, and direct. Here k is in the reciprocal axes of the conventional cell. PBE0 is meant for wide gaps. In our tests, those that it put under 5 eV were 0.5 eV too wide on average, though ZnO's and AgCl's were a little too narrow."]}, "run_times": {"this_calculation": ["The learned potential PET-MAD, first guess at the structure, which DFT may not use (36 atoms): 10 s on 4 vCPUs (AMD EPYC).", "r²SCAN single point, 4 runs: from 17 s (36 atoms, 12 k-points) to 61 s (36 atoms, 18 k-points, spin-polarised) on 4 vCPUs (AMD EPYC), summing to 2.8 min.", "r²SCAN single point, 2 runs (36 atoms, 100 k-points): 21 to 31 s each on 16 vCPUs.", "r²SCAN relaxation, 2 runs (36 atoms): 18 s (18 k-points, 8 steps) and 20 s (12 k-points, 7 steps) on 16 vCPUs (AMD EPYC).", "PBE0 relaxation (36 atoms, 12 k-points, 10 steps): 4.5 min on 16 vCPUs (AMD EPYC).", "r²SCAN single point with band energies (18 atoms, 36 k-points, bands at 62 k-points): 9 s on 16 vCPUs (AMD EPYC).", "r²SCAN single point with band energies (18 atoms, 36 k-points, bands at 4 k-points): 12 s on 4 vCPUs (AMD EPYC).", "PBE0 single point (18 atoms, 36 k-points): 26 s on 16 vCPUs (AMD EPYC).", "Together these used 2.0 vCPU-hours."]}}